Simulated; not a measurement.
{"formula": "La2IrPd3As4", "space_group": "P-4m2", "property": "orbital make-up of the electronic states", "method": {"name": "r²SCAN, with Löwdin's projections of the states", "program": "our DFT code", "known_error": "In our tests on 61 crystals, our DFT code and VASP agreed within 0.05 eV on a centre and 1 point on a share nine times in ten, but another choice of orbitals often changes a share by 10 to 60% of itself, and typically moves a centre by 0.1 eV, or by 0.3 for an early metal's d and 0.7 for a metal's p."}, "notes": ["Our DFT code projects the states on free atoms' orbitals, made orthogonal by Löwdin's method, and our own script averages over energy, so counts and shares are approximate.", "A shell's centre is the mean energy of the middle 80% of its filled states, over all its element's atoms, and its marks are the means around their 10% and 90% points. Its count includes its share of the bonds, so a formally empty shell has one too.", "Energies are from the Fermi level, and states are counted down to −12 eV, or −17 for La 5d, As 4s and As 4p. A shell may have gaps between its marks, so its centre is a mean and needn't be a level. Weight in a distant band can pull a mark far out, and the centre too.", "Densities of states are of both spins, and are converged to about 5%, except beside narrow peaks and in dips. Those at the Fermi level are averaged over about 0.1 eV, so beside a steep edge they take in its tail.", "The rest of the states lies in shells that aren't named, such as most elements' outer s, or in no orbital, as between the atoms. Most metals' empty p shells aren't projected on, so their neighbours' counts and shares take in part of that weight.", "The d shell of La is wide enough to take in part of the neighbours' states, so its weight in the filled states and at the Fermi level can be too high.", "The f shell of La is empty in the free atom, so its count is mixed in from other states, and its weight in the filled states and at the Fermi level depends much on the projection.", "These states are calculated without spin–orbit coupling, which would split Ir 5d."], "caution": "The crystal's structure or ground state is in some doubt; see the notes after the results.", "structure": {"cell": {"a": 4.434, "c": 9.9}, "sites": [["La", "2g", 0, 0.5, 0.2499], ["Ir", "1a", 0, 0, 0], ["Pd", "1b", 0.5, 0.5, 0], ["Pd", "2g", 0, 0.5, 0.6206], ["As", "1c", 0.5, 0.5, 0.5], ["As", "1d", 0, 0, 0.5], ["As", "2g", 0, 0.5, 0.8719]], "relaxed_in": "r²SCAN", "starting_structure": "a calculated one from the Alexandria database"}, "values": {"filled_shells": {"La 5d": {"electrons_per_atom": 2.1, "centre_eV": -2.89, "lower_mark_eV": null, "upper_mark_eV": -0.4}, "La 4f": {"electrons_per_atom": 0.2, "centre_eV": -2.01, "lower_mark_eV": -5.1, "upper_mark_eV": -0.3}, "Ir 5d": {"electrons_per_atom": 8.0, "centre_eV": -2.73, "lower_mark_eV": -5.1, "upper_mark_eV": -0.6}, "Pd 4d": {"electrons_per_atom": 9.1, "centre_eV": -3.85, "lower_mark_eV": -5.6, "upper_mark_eV": -1.9}, "As 4s": {"electrons_per_atom": 1.6, "centre_eV": -11.72, "lower_mark_eV": -12.7, "upper_mark_eV": -5.3}, "As 4p": {"electrons_per_atom": 3.5, "centre_eV": -4.17, "lower_mark_eV": -6.3, "upper_mark_eV": -1.0}}, "states_at_the_fermi_level_per_eV_per_atom": 0.34, "mean_states_per_eV_per_atom_in_ranges_from_the_fermi_level": {"−1.5 to 0 eV": 0.52, "−0.3 to 0 eV": 0.4, "0 to 0.3 eV": 0.48, "0 to 1.5 eV": 0.39}, "shares_at_the_fermi_level_percent": {"As 4p": 28, "Ir 5d": 23, "La 5d": 20, "Pd 4d": 17, "La 4f": 4, "As 4s": 3, "the rest": 5}, "states_at_the_fermi_level_per_eV_per_atom_of_its_element": {"La 5d": 0.34, "La 4f": 0.07, "Ir 5d": 0.79, "Pd 4d": 0.2, "As 4s": 0.025, "As 4p": 0.24}}, "ground_state": {"method": "r²SCAN", "program": "our DFT code", "energy_above_hull_meV_per_atom": 105, "magnetic_order": "ferromagnetic", "kind_of_order_is_decided_in_this_method": false}, "notes_on_the_results": {"notes": ["Part of La 5d lies far down, among the s bands, which pull its lower mark down to −8.9 eV, so that isn't given as a value.", "Within 1.5 eV of the Fermi level the density of states, per eV and atom and averaged over about 0.1 eV, is highest (0.74) at −0.50 eV. Within 1.5 eV of the Fermi level it is lowest (0.25) at +1.20 eV.", "The remaining notes are on the crystal's structure and ground state.", "The magnetic order is undecided, since the lowest states are too close to rank with confidence. DFT often gives a metal weak moments that the real one lacks, so this one's may not be real."]}, "run_times": {"this_property": ["Our DFT code, r²SCAN single point with density of states, 2 runs (10 atoms, 1,575-point k-mesh for the density of states, spin-polarised): 53 s (256 k-points) and 3.8 min (864 k-points) on 16 vCPUs."]}}